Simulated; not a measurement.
{"formula": "Tl2AgScF6", "space_group": "I4/m", "property": "relaxed structure and formation energy", "method": {"name": "r²SCAN", "program": "our DFT code", "known_error": "On oxides and halides in our tests, it missed measured formation enthalpies by 0.07 eV per atom and volumes by 1% on average. Its competing phases and elements may have used any of our builds. Put on one zero, their energies agreed within 0.13 meV per atom in nine of ten, but about one magnetic run in fifty ended in another state."}, "notes": ["A learned potential took the relaxation's first steps, and DFT finished it. No distortion of lower symmetry was looked for, except any that an order of spins or orbitals brings, so the crystal may be unstable against one.", "The values with spin–orbit coupling rest on a further run, with no atom moved. All the others leave it out. In our tests on six compounds, our DFT code and VASP differed by 0.01 eV per atom on average in the coupling's effect on the formation energy.", "The hull is built from a list of measured and predicted phases of these elements, in the same method. Most of those were relaxed by a learned potential and then loosely by DFT, which in a few left the potential's cell as it was.", "In our tests the cohesive energies of 22 transition metals missed by 0.4 eV per atom on average, and a compound carries its elements' errors in proportion.", "Without spin–orbit coupling, which lowers free atoms of Tl, Pb, Bi and Po, the cohesive energy is too high.", "A label such as F1 counts that element's sites, in the structure's order.", "Our list of phases has no other structure of this formula, so none was compared.", "r²SCAN puts Cu's and Ag's filled d levels too high, so such a compound's gap is typically 1 to 2 eV too narrow, and can close.", "With spin–orbit coupling a gap in r²SCAN is usually too narrow, so it needn't be nearer the real one than the gap without."], "structure": {"cell": {"a": 6.149, "c": 8.943}, "sites": [["Tl", "4d", 0, 0.5, 0.25], ["Ag", "2a", 0, 0, 0], ["Sc", "2b", 0, 0, 0.5], ["F", "4e", 0, 0, 0.2744], ["F", "8h", 0.2237, 0.3234, 0]], "relaxed_in": "r²SCAN", "before_relaxation": {"source": "a calculated one from the Open Quantum Materials Database", "space_group": "I4/m", "cell": {"a": 6.018, "c": 8.771}, "sites": [["Tl", "4d", 0, 0.5, 0.25], ["Ag", "2a", 0, 0, 0], ["Sc", "2b", 0, 0, 0.5], ["F", "4e", 0, 0, 0.2713], ["F", "8h", 0.2143, 0.3286, 0]]}}, "values": {"formation_energy_eV_per_atom": -2.729, "energy_above_hull_meV_per_atom": 0, "cohesive_energy_eV_per_atom": 4.36, "band_gap_eV": 3.01, "gap_is_direct": false, "least_direct_gap_eV": 3.17, "density_g_per_cm3": 6.63, "volume_Å3_per_atom": 16.91, "magnetic_order": "none", "formation_energy_with_spin_orbit_eV_per_atom": -2.688, "band_gap_with_spin_orbit_eV": 2.8, "least_direct_gap_with_spin_orbit_eV": 2.95, "dimensions_of_bonding": 3, "is_polar": false, "nearest_neighbours_Å": {"Sc–F": 2.02, "Ag–F": 2.42, "Tl–F": 2.84}, "neighbours": {"Tl": "8 F (4 at 2.84 and 4 at 3.08 Å) [4 more F at 3.44 Å]", "Ag": "6 F (4 at 2.42 and 2 at 2.45 Å) [AgF₆ octahedron]", "Sc": "6 F at 2.02 Å [ScF₆ octahedron]", "F1": "1 Sc at 2.02 Å, 1 Ag at 2.45 Å (Sc–F–Ag 180°) and 4 Tl at 3.08 Å", "F2": "1 Sc at 2.02 Å, 1 Ag at 2.42 Å (Sc–F–Ag 157°) and 2 Tl at 2.84 Å"}, "shortest_distances_of_other_pairs_Å": {"Tl–Ag": 3.8, "Tl–Sc": 3.8}, "lowest_mixture_of_other_formulas": [{"formula": "TlScF4", "space_group": "C2/c", "share_of_atoms": 0.45, "formation_energy_eV_per_atom": -3.505, "structure_is_from": "Alexandria"}, {"formula": "Tl3F5", "space_group": "Pnma", "share_of_atoms": 0.2, "formation_energy_eV_per_atom": -2.007, "structure_is_from": "Alexandria"}, {"formula": "Tl2ScF5", "space_group": "C2/c", "share_of_atoms": 0.2, "formation_energy_eV_per_atom": -3.112, "structure_is_from": "Alexandria"}, {"formula": "Ag2F", "space_group": "P-3m1", "share_of_atoms": 0.15, "formation_energy_eV_per_atom": -0.847, "structure_is_from": "the Materials Project"}], "energy_above_that_mixture_meV_per_atom": -1}, "notes_on_the_results": {"notes": ["Through its 8 F, Tl shares edges with 6 Tl, 4 Ag and 4 Sc, and corners with 4 Tl. Through its 6 F, Ag shares edges with 8 Tl, and corners with 6 Sc. Through its 6 F, Sc shares edges with 8 Tl, and corners with 6 Ag.", "The formation energy is relative to hcp Tl, fcc Ag, hcp Sc (ferromagnetic in r²SCAN, unlike the real metal; the moments lower that metal by about 40 meV per Sc atom) and F₂ molecules.", "The relaxed crystal is itself among the listed phases, one from OQMD.", "No moments survive from a start with parallel spins.", "The band gap is indirect, from the zone-boundary point k = (0.5, 0, 0.5) to the zone-boundary point k = (0.5, 0.5, 0). The least direct gap lies at the zone-boundary point k = (0.5, 0.5, 0). Here k is in the reciprocal axes of the conventional cell."]}, "run_times": {"relaxation_and_ground_state": ["The learned potential PET-MAD, first guess at the structure, which DFT may not use (10 atoms): 13 s on 4 vCPUs (AMD EPYC).", "Our DFT code, r²SCAN single point, 2 runs (10 atoms, 4×4×4 k-mesh): 5 s and 9 s (spin-polarised) on 4 vCPUs (Intel Xeon).", "Our DFT code, r²SCAN relaxation (10 atoms, 4×4×4 k-mesh, 7 steps): 16 s on 4 vCPUs (Intel Xeon).", "Our DFT code, r²SCAN relaxation (10 atoms, 6×6×6 k-mesh, 2 steps): 7 s on 16 vCPUs (Intel Xeon).", "Our DFT code, r²SCAN single point with band energies, 3 runs (10 atoms, 4×4×4 k-mesh): from 7 s (bands at 15 k-points) to 18 s (bands at 38 k-points) on 4 vCPUs (Intel Xeon), summing to 35 s.", "Our DFT code, r²SCAN+SOC single point with band energies, 2 runs (10 atoms, 4×4×4 k-mesh): 7 s (bands at 9 k-points) and 9 s (with a search for the band edges over many further k-points) on 16 vCPUs (Intel Xeon).", "Together these used 11 vCPU-minutes."]}}